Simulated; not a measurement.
{"formula": "K2AsTe2", "space_group": "Pnma", "property": "relaxed structure and formation energy", "method": {"name": "r²SCAN+rVV10", "program": "dft"}, "notes": ["A learned potential took the relaxation's first steps, and DFT finished it. No distortion of lower symmetry was looked for, except any that an order of spins or orbitals brings, so the crystal may be unstable against one.", "The values with spin–orbit coupling rest on a further run, with no atom moved. All the others leave it out.", "The hull is built from a list of measured and predicted phases of these elements, in the same method. Most of those were relaxed by a learned potential and then loosely by DFT, which in a few left the potential's cell as it was.", "A label such as K1 counts that element's sites, in the structure's order.", "The formation energy is relative to bcc K, grey As and trigonal Te.", "Our list of phases has no other structure of this formula, so none was compared.", "The gap in r²SCAN+rVV10 is typically 20 to 30% too narrow, by our tests."], "structure": {"cell": {"a": 19.789, "b": 8.268, "c": 9.015}, "sites": [["K", "4c", 0.0431, 0.25, 0.0812], ["K", "4c", 0.1889, 0.25, 0.5008], ["K", "4c", 0.2153, 0.25, 0.8981], ["K", "4c", 0.4426, 0.25, 0.9249], ["As", "4c", 0.3483, 0.25, 0.312], ["As", "4c", 0.387, 0.25, 0.575], ["Te", "8d", 0.0807, 0.0043, 0.7399], ["Te", "8d", 0.1797, 0.5071, 0.1855]], "relaxed_in": "r²SCAN+rVV10", "before_relaxation": {"source": "a measured one from the Crystallography Open Database", "space_group": "Pnma", "cell": {"a": 19.981, "b": 8.29, "c": 9.081}, "sites": [["K", "4c", 0.0432, 0.25, 0.0791], ["K", "4c", 0.1877, 0.25, 0.4969], ["K", "4c", 0.2167, 0.25, 0.8976], ["K", "4c", 0.4444, 0.25, 0.9236], ["As", "4c", 0.348, 0.25, 0.3144], ["As", "4c", 0.3872, 0.25, 0.5729], ["Te", "8d", 0.082, 0.0011, 0.7393], ["Te", "8d", 0.1792, 0.5096, 0.181]]}}, "values": {"formation_energy_eV_per_atom": -0.82, "energy_above_hull_meV_per_atom": 0, "cohesive_energy_eV_per_atom": 2.8, "band_gap_eV": 1.23, "gap_is_direct": false, "least_direct_gap_eV": 1.33, "density_g_per_cm3": 3.68, "volume_Å3_per_atom": 36.87, "magnetic_order": "none", "formation_energy_with_spin_orbit_eV_per_atom": -0.817, "band_gap_with_spin_orbit_eV": 1.16, "least_direct_gap_with_spin_orbit_eV": 1.24, "dimensions_of_bonding": 3, "is_polar": false, "nearest_neighbours_Å": {"As–As": 2.49, "As–Te": 2.6, "K–As": 3.34, "K–Te": 3.42}, "neighbours": {"K1": "1 As at 3.40 Å and 6 Te (2 at 3.56, 2 at 3.61 and 2 at 3.76 Å) [1 more As at 3.97 Å]", "K2": "6 Te (2 at 3.55, 2 at 3.65 and 2 at 3.68 Å), 1 As at 3.58 Å and 1 K at 3.62 Å [1 more As at 3.98 Å]", "K3": "6 Te (2 at 3.42, 2 at 3.47 and 2 at 3.64 Å) and 1 K at 3.62 Å [distorted KTe₆ trigonal prism]", "K4": "2 As at 3.34 and 3.96 Å and 6 Te (2 at 3.56, 2 at 3.72 and 2 at 3.81 Å)", "As1": "1 As at 2.49 Å, 2 Te at 2.61 Å and 3 K (1 at 3.58, 1 at 3.96 and 1 at 3.97 Å)", "As2": "1 As at 2.49 Å, 2 Te at 2.60 Å and 2 K at 3.34 and 3.40 Å", "Te1 and Te2": "1 As at 2.60 to 2.61 Å and 6 K at 3.42 to 3.81 Å"}, "lowest_mixture_of_other_formulas": [{"formula": "K2Te2", "space_group": "Pbam", "share_of_atoms": 0.6, "formation_energy_eV_per_atom": -1.014, "structure_is_by_analogy": true}, {"formula": "KAs2Te", "space_group": "P2_1/m", "share_of_atoms": 0.4, "formation_energy_eV_per_atom": -0.518, "structure_is_by_analogy": true}], "energy_above_that_mixture_meV_per_atom": -4}, "measured": ["Measured at an unlisted temperature: a = 19.981 Å, b = 8.290 Å and c = 9.081 Å (Zeitschrift für Kristallographie 197, 259, 1991; COD 8104478). The relaxed volume is 1.9% smaller. In the measured cell, the relaxed fractional coordinates put every atom within 0.05 Å of its measured place.", "Measured: volume 37.60 Å³/atom (diffraction)."], "notes_on_the_results": {"notes": ["Its formula gives only the ratio of its atoms. Judged by their distances, some form As2Te4 groups.", "The relaxed crystal is itself among the listed phases, one from the Materials Project, and the Materials Project or the COD lists a sample in its space group.", "No moments survive from a start with parallel spins.", "The band gap is indirect, from Γ to the zone-boundary point k = (0, 0, 0.5). The least direct gap lies at a point near k = (0, 0, 0.22). Here k is in the reciprocal axes of the conventional cell."], "on_the_method": {"known_error": "On compounds with a large volume per atom in our tests, it missed measured formation enthalpies by 0.06 eV per atom and volumes by 1.7% on average. Its competing phases and elements may have used any of our builds. Put on one zero, their energies agreed within 0.13 meV per atom in nine of ten, but about one magnetic run in fifty ended in another state."}}, "run_times": {"relaxation_and_ground_state": ["The learned potential PET-MAD, first guess at the structure, which DFT may not use (40 atoms): 14 s on 4 vCPUs (Intel Xeon).", "r²SCAN+rVV10 single point, 2 runs (40 atoms): 22 s (9 k-points) and 40 s (8 k-points, spin-polarised) on 16 vCPUs (Intel Xeon).", "r²SCAN+rVV10 relaxation, 2 runs (40 atoms): 27 s (24 k-points, 2 steps) and 56 s (8 k-points, 9 steps) on 16 vCPUs (Intel Xeon).", "r²SCAN+rVV10 single point with band energies, 2 runs (40 atoms, 8 k-points): 36 s (bands at 28 k-points) and 61 s (bands at 16 k-points) on 16 vCPUs (Intel Xeon).", "r²SCAN+rVV10+SOC single point with band energies (40 atoms, 9 k-points, bands at 14 k-points): 2.0 min on 16 vCPUs (Intel Xeon).", "Together these used 98 vCPU-minutes."]}}